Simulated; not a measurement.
{"formula": "CeP2", "space_group": "P2_1/c", "property": "plasma frequency and Fermi velocity", "method": {"name": "r²SCAN", "program": "The DFT code and BoltzTraP2 26.3.1", "known_error": "In our tests on 28 metals, its plasma frequencies missed the measured ones by 13% in the median and were mostly too high, most of all in the magnets Fe and FeSn, at 1.7 and 2.6 times the measured."}, "notes": ["BoltzTraP2 interpolated the bands from 600 irreducible k-points. The sums over the Fermi surface are at 300 K, without spin–orbit coupling. The plasma frequency is Drude's, unscreened. All electrons are taken to have one mean free path λ, which isn't calculated. Correlations that make electrons heavier are left out.", "These are the figures of the magnetic order that is given, and can change much with that order.", "Where Ce's 4f states lie at the Fermi level, their correlation can make the real velocity and plasma frequency far lower.", "The remaining notes are on the crystal's structure and ground state.", "r²SCAN leaves the 4f electron of trivalent Ce at the Fermi level, which can make an insulator a metal. A partly filled 4f shell has several states in r²SCAN, and a calculation can end in one that is up to 0.1 eV per atom above the lowest.", "r²SCAN can give a metal moments that are too large, or that the real one lacks, and can choose the wrong order."], "caution": "The crystal's structure or ground state is in some doubt; see the notes after the results.", "structure": {"cell": {"a": 4.082, "b": 6.567, "c": 10.144, "beta": 105.96}, "sites": [["Ce", "4e", 0.0798, 0.1837, 0.3598], ["P", "4e", 0.307, 0.6223, 0.4526], ["P", "4e", 0.4672, 0.1606, 0.6648]], "relaxed_in": "r²SCAN", "starting_structure": "a calculated one from the Materials Project"}, "values": {"plasma_frequency_eV": 1.04, "rms_fermi_velocity_1e5_m_per_s": 1.62, "resistivity_times_mean_free_path_1e-16_ohm_m2": 103, "lowest_plasma_frequency_eV": 0.77, "highest_plasma_frequency_eV": 1.21, "resistivity_times_mean_free_path_along_best_axis_1e-16_ohm_m2": 83.6, "resistivity_times_mean_free_path_along_worst_axis_1e-16_ohm_m2": 186, "spin_polarisation_of_current_percent": 9}, "ground_state": {"method": "r²SCAN", "program": "dft", "energy_above_hull_meV_per_atom": 1, "magnetic_order": "ferromagnetic", "kind_of_order_is_decided_in_this_method": false}, "notes_on_the_results": {"notes": ["The plasma frequency is 1.21 eV at 17° from the normal to the bc plane, 1.09 along b and 0.77 at 17° from c, with a root mean square of 1.04.", "The resistivity times λ is 83.6 × 10⁻¹⁶ Ω m² along b, 85.7 at 13° from the normal to the bc plane and 186 at 13° from c, with a harmonic mean of 103.", "The mean plasma frequency is 0.77 eV for the majority spin and 0.70 eV for the minority spin, which add in squares. In these sums the two spins have 0.31 and 0.03 states per eV and atom, with root-mean-square velocities of 1.25 and 3.69 × 10⁵ m/s. With one relaxation time, the current's spin polarisation is 9%, in favour of the majority spin.", "The remaining notes are on the crystal's structure and ground state.", "The magnetic order is undecided, since the lowest states are too close to rank with confidence."]}, "run_times": {"this_property": ["r²SCAN single point with band energies, 5 runs (12 atoms, 384 k-points, spin-polarised): from 8.4 min (bands at 239 k-points) to 10 min (bands at 93 k-points) on 16 vCPUs (AMD EPYC), summing to 48 min.", "BoltzTraP2, band interpolation and Boltzmann transport, 3 runs (12 atoms, 11 bands): from 3 s (93 irreducible k-points) to 4 s (600 irreducible k-points) on 4 vCPUs (Intel Xeon), summing to 10 s.", "Together these used 13 vCPU-hours."]}}